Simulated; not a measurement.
{"formula": "HgGa2SnCl8", "space_group": "R-3m", "property": "electric field gradients and quadrupole couplings", "method": {"name": "r²SCAN+rVV10", "program": "dft", "known_error": "These runs use's own PAW data, which differ from the ground state's."}, "notes": ["The gradients are for atoms at rest. Vzz is the tensor's principal value of largest size. A coupling is the size of eQVzz/h, for the isotope's tabulated quadrupole moment Q (Stone, IAEA, INDC(NDS)-0833, 2021). A site's number counts its element's sites in the structure's order.", "Spin–orbit coupling is left out, which can move the gradients at and beside Hg and Sn. In our tests it moved some heavy elements' by next to nothing, and Bi's in Bi₂Se₃ by over half.", "We haven't compared a gradient at Hg with measurement, so the known error doesn't cover it.", "The remaining notes are on the crystal's structure and ground state.", "The gap of a halide in r²SCAN+rVV10 is typically 25 to 35% too narrow, by our tests."], "caution": "The crystal's structure or ground state is in some doubt; see the notes after the results.", "values": {"sites": {"Hg": {"Vzz_1e21_V_per_m2": -1.29, "asymmetry": 0.0, "Vzz_axis": "along c (towards a neighbouring Cl)", "isotope": "201Hg", "quadrupole_coupling_size_MHz": 12.0, "highest_NQR_line_MHz": 6.02}, "Ga": {"Vzz_1e21_V_per_m2": -2.3, "asymmetry": 0.0, "isotope": "69Ga", "quadrupole_coupling_size_MHz": 9.49, "highest_NQR_line_MHz": 4.75}, "Sn": {"Vzz_1e21_V_per_m2": -6.11, "asymmetry": 0.0}, "Cl1": {"Vzz_1e21_V_per_m2": 17.6, "asymmetry": 0.0, "isotope": "35Cl", "quadrupole_coupling_size_MHz": 34.7, "highest_NQR_line_MHz": 17.3}, "Cl2": {"Vzz_1e21_V_per_m2": 15.3, "asymmetry": 0.67, "isotope": "35Cl", "quadrupole_coupling_size_MHz": 30.1, "highest_NQR_line_MHz": 16.1}}}, "structure": {"cell": {"a": 6.934, "c": 24.441}, "sites": [["Hg", "3a", 0, 0, 0], ["Ga", "6c", 0, 0, 0.2247], ["Sn", "3b", 0, 0, 0.5], ["Cl", "6c", 0, 0, 0.1368], ["Cl", "18h", 0.1623, 0.8377, 0.4106]], "relaxed_in": "r²SCAN+rVV10", "starting_structure": "a calculated one from the Alexandria database"}, "ground_state": {"method": "r²SCAN+rVV10", "program": "dft", "energy_above_hull_meV_per_atom": 50, "magnetic_order": "none"}, "notes_on_the_results": {"notes": ["The remaining notes are on the crystal's structure and ground state.", "The crystal's relaxation began in space group C2/m with 12 atoms in the primitive cell, and ended within 0.03 Å of the higher symmetry of space group R-3m.", "The crystal's strongest bonds, judged by their lengths, formed layers before its relaxation, and now form a three-dimensional network."]}, "run_times": {"this_property": ["r²SCAN+rVV10 single point with electric field gradients (12 atoms, 108 k-points): 24 s on 4 vCPUs (Intel Xeon)."]}}